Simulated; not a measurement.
{"formula": "CsDyZnTe3", "space_group": "Cmcm", "property": "the gap in a hybrid made for molecules, with unscreened exchange at long range", "method": {"name": "a long-range corrected hybrid, starting from the crystal as relaxed in r²SCAN+rVV10", "program": "dft", "settings": {"hybrid": "CAM-B3LYP"}, "run_in": "CAM-B3LYP", "as_run": ["The DFT code calculated the crystal as relaxed in r²SCAN+rVV10, with no atom moved, in CAM-B3LYP, which has 19% exact exchange at short range and 65% at long range, with parameters fitted to molecules."], "in_general": "CAM-B3LYP (Yanai et al., 2004) and LC-ωPBE (Vydrov and Scuseria, 2006) lack a crystal's screening. Spin–orbit coupling and zero-point motion are left out. Allowing for those, in our tests CAM-B3LYP's gaps were 1 to 3 eV too wide in semiconductors and main-group oxides, and LC-ωPBE's 4 to 5, reaching 5 and 7 with partly filled d shells. CAM-B3LYP was within about 1 eV in alkali halides and alkaline-earth fluorides. The DFT code gives the levels and the moments. Our own scripts find the band edges, taking levels between the k-mesh's points from a like hybrid of shorter range.", "caveats": ["The 4f electrons of Dy are held in the core, so these bands lack their levels, some of which may really lie inside a gap.", "Spin–orbit coupling, which is left out, may narrow this gap. In our tests on 257 tellurides, pooled over methods from PBE and r²SCAN to hybrids and G₀W₀, it took 0.2 eV off the gap in the median, and up to 0.6.", "Our PAW files hold the 4f electrons of Dy in the core, as those of a trivalent ion, so its 4f moments and levels are left out unless a method treats that shell by name."]}, "notes": ["The DFT code calculated the crystal as relaxed in r²SCAN+rVV10, with no atom moved, in CAM-B3LYP, which has 19% exact exchange at short range and 65% at long range, with parameters fitted to molecules.", "The 4f electrons of Dy are held in the core, so these bands lack their levels, some of which may really lie inside a gap."], "values": {"band_gap_by_CAM-B3LYP_in_eV": 4.61}, "structure": {"cell": {"a": 4.376, "b": 16.74, "c": 11.604}, "sites": [["Cs", "4c", 0, 0.2556, 0.25], ["Dy", "4a", 0, 0, 0], ["Zn", "4c", 0, 0.5402, 0.25], ["Te", "4c", 0, 0.9419, 0.25], ["Te", "8f", 0, 0.377, 0.557]], "relaxed_in": "r²SCAN+rVV10", "starting_structure": "a measured one from the Crystallography Open Database"}, "notes_on_the_results": {"notes": ["Band gap (CAM-B3LYP): 4.61 eV, direct, at Γ. Spin–orbit coupling, which is left out, may narrow this gap. In our tests on 257 tellurides, pooled over methods from PBE and r²SCAN to hybrids and G₀W₀, it took 0.2 eV off the gap in the median, and up to 0.6. r²SCAN+rVV10's own gap is 1.69 eV, and direct."]}, "run_times": {"this_calculation": ["CAM-B3LYP single point (12 atoms, 24 k-points): 2.5 min on 16 vCPUs (AMD EPYC).", "The DFT code, double-range-separated hybrid single point with band energies (12 atoms, 24 k-points, bands at 3 k-points): 3.5 min on 16 vCPUs (AMD EPYC).", "Together these used 95 vCPU-minutes."]}}